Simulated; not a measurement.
{"formula": "Bi4O7", "space_group": "P-1", "property": "phonon spectrum", "method": {"name": "harmonic phonons by finite displacements in r²SCAN", "program": "The DFT code for the forces and phonopy 4.13 for the interpolation, with our own scripts for the force constants and sums", "known_error": "In our tests of r²SCAN on insulators without moments, the highest optical frequency at Γ, without any longitudinal shift, was typically 1.3% from the measured one (91 crystals) and the entropy at 298 K 1.2% (62), with nine in ten within about 6 and 4%, but one soft polar mode was 30% too low."}, "notes": ["The force constants are from frozen waves at 8 distinct wavevectors, on a superlattice that is at least 13 Å across.", "The LO–TO splitting is from Born charges and ε∞ found by perturbation theory with r²SCAN.", "The sums over the modes are given whether or not the crystal survives to each temperature, and leave out anharmonicity and thermal expansion.", "An instability between the calculated wavevectors could be missed, as could a weak one to a uniform strain.", "The Debye temperature is that of a Debye spectrum with the same mean frequency, and can lie far from the usual one, which rests on the sound waves.", "The dispersion's lines are in the reciprocal axes of the conventional cell, and run from Γ up to the wave that doubles the primitive cell. A point with * is interpolated, which is least sure for the lowest branches, and can make a real mode imaginary. At ζ = 0 the longitudinal modes have their shift for that direction.", "Wavevectors q are in the reciprocal axes of the conventional cell.", "The vibrations are calculated without spin–orbit coupling, which can shift them with such heavy atoms.", "The remaining notes are on the crystal's structure and ground state.", "The gap in r²SCAN is typically 20 to 30% too narrow, by our tests."], "structure": {"cell": {"a": 6.768, "b": 7.008, "c": 7.817, "alpha": 72.69, "beta": 88.8, "gamma": 76.67}, "sites": [["Bi", "1a", 0, 0, 0], ["Bi", "1b", 0, 0, 0.5], ["Bi", "2i", 0.2631, 0.4889, 0.3807], ["Bi", "2i", 0.2739, 0.5193, 0.875], ["Bi", "2i", 0.4837, 0.0065, 0.7586], ["O", "2i", 0.1113, 0.9113, 0.7733], ["O", "2i", 0.1017, 0.6817, 0.535], ["O", "2i", 0.1063, 0.6836, 0.1304], ["O", "2i", 0.2861, 0.0463, 0.4372], ["O", "2i", 0.2844, 0.068, 0.0234], ["O", "2i", 0.4758, 0.3759, 0.6907], ["O", "2i", 0.4739, 0.3387, 0.132]], "relaxed_in": "r²SCAN", "starting_structure": "a measured one from the Crystallography Open Database"}, "values": {"has_imaginary_modes": false, "highest_frequency_cm-1": 651, "optical_frequencies_at_gamma_cm-1": [51, 54, 54, 58, 62, 68, 69, 79, 83, 87, 90, 105, 113, 116, 118, 120, 126, 129, 136, 144, 146, 157, 165, 176, 187, 191, 193, 197, 219, 222, 225, 236, 246, 253, 255, 266, 273, 287, 293, 296, 309, 314, 316, 331, 342, 366, 367, 392, 408, 445, 467, 491, 497, 497, 508, 531, 540, 575, 584, 585, 589, 629, 649], "frequencies_at_zone_boundary_cm-1": {"q = (0, 1/2, 0)": [16, 40, 41, 46, 55, 58, 60, 66, 67, 74, 80, 80, 85, 90, 91, 100, 110, 125, 129, 130, 135, 137, 142, 156, 159, 164, 175, 179, 187, 195, 207, 221, 227, 230, 240, 249, 254, 262, 265, 276, 285, 289, 301, 305, 326, 329, 342, 367, 372, 399, 417, 419, 443, 443, 483, 490, 507, 508, 534, 549, 579, 587, 611, 612, 633, 649], "q = (1/2, 0, 0)": [33, 36, 40, 49, 55, 57, 58, 59, 67, 74, 75, 80, 88, 93, 101, 102, 114, 118, 126, 128, 138, 140, 145, 154, 161, 163, 171, 178, 194, 195, 202, 204, 221, 227, 245, 246, 258, 264, 268, 283, 286, 296, 300, 308, 315, 328, 332, 351, 357, 378, 411, 419, 446, 448, 476, 494, 507, 527, 538, 557, 579, 581, 591, 629, 638, 643], "q = (0, 1/2, 1/2)": [34, 38, 47, 51, 58, 60, 69, 70, 73, 83, 83, 86, 94, 95, 109, 110, 115, 116, 117, 122, 133, 133, 151, 157, 160, 162, 178, 183, 200, 201, 205, 213, 225, 236, 247, 252, 257, 260, 281, 283, 286, 288, 302, 304, 310, 316, 340, 367, 367, 398, 422, 426, 430, 449, 486, 519, 520, 524, 540, 546, 561, 573, 593, 603, 640, 651], "q = (1/2, 1/2, 0)": [35, 41, 47, 52, 53, 58, 65, 67, 70, 73, 74, 80, 84, 93, 96, 98, 114, 117, 126, 136, 136, 138, 144, 157, 159, 161, 174, 183, 193, 197, 205, 211, 225, 228, 234, 238, 247, 255, 268, 280, 283, 296, 303, 309, 315, 330, 339, 362, 365, 382, 423, 426, 442, 453, 483, 494, 503, 521, 543, 556, 567, 581, 587, 631, 638, 643], "q = (0, 0, 1/2)": [37, 38, 44, 46, 58, 59, 62, 65, 71, 75, 82, 87, 89, 102, 107, 112, 117, 118, 126, 127, 130, 141, 143, 153, 157, 164, 174, 176, 203, 205, 212, 221, 224, 228, 240, 244, 259, 263, 278, 278, 292, 293, 295, 315, 315, 332, 341, 360, 363, 371, 410, 410, 431, 457, 497, 512, 517, 530, 544, 547, 572, 573, 595, 598, 645, 645], "q = (1/2, 1/2, 1/2)": [40, 46, 54, 57, 62, 64, 72, 74, 75, 77, 80, 82, 93, 94, 103, 106, 108, 108, 119, 122, 128, 140, 153, 159, 163, 173, 181, 183, 183, 192, 207, 212, 224, 232, 236, 248, 256, 256, 267, 282, 290, 293, 299, 301, 318, 328, 333, 354, 362, 374, 422, 427, 436, 440, 504, 508, 525, 533, 541, 546, 564, 564, 588, 614, 642, 647], "q = (1/2, 0, 1/2)": [40, 42, 46, 49, 56, 57, 66, 69, 72, 78, 79, 86, 89, 93, 105, 114, 114, 119, 121, 122, 132, 136, 147, 151, 167, 171, 172, 172, 195, 206, 209, 216, 217, 227, 236, 246, 265, 265, 275, 281, 284, 291, 292, 298, 314, 315, 327, 355, 361, 390, 408, 413, 430, 462, 502, 514, 520, 531, 542, 547, 558, 567, 591, 597, 648, 649]}, "dispersion_cm-1": {"(ζ, 0, 0)": {"ζ = 0": [0, 0, 0, 54, 54, 54, 59, 63, 68, 69, 79, 83, 87, 91, 105, 113, 116, 120, 121, 126, 131, 136, 144, 155, 165, 170, 176, 191, 191, 194, 204, 219, 225, 230, 236, 246, 253, 262, 265, 275, 287, 294, 296, 309, 316, 329, 343, 359, 367, 374, 408, 423, 445, 470, 491, 497, 508, 519, 531, 541, 578, 585, 589, 629, 637, 649], "ζ = 1/4*": [22, 29, 42, 48, 50, 54, 59, 64, 67, 75, 76, 81, 86, 93, 100, 104, 107, 121, 123, 129, 137, 140, 142, 156, 164, 165, 176, 180, 192, 196, 207, 209, 221, 229, 242, 248, 259, 263, 267, 279, 286, 291, 297, 309, 316, 329, 340, 357, 358, 378, 410, 421, 444, 459, 483, 495, 508, 524, 535, 550, 578, 584, 589, 628, 638, 646], "ζ = 1/2": [33, 36, 40, 49, 55, 57, 58, 59, 67, 74, 75, 80, 88, 93, 101, 102, 114, 118, 126, 128, 138, 140, 145, 154, 161, 163, 171, 178, 194, 195, 202, 204, 221, 227, 245, 246, 258, 264, 268, 283, 286, 296, 300, 308, 315, 328, 332, 351, 357, 378, 411, 419, 446, 448, 476, 494, 507, 527, 538, 557, 579, 581, 591, 629, 638, 643]}, "(0, ζ, 0)": {"ζ = 0": [0, 0, 0, 54, 54, 56, 61, 63, 69, 70, 79, 84, 87, 91, 105, 114, 116, 120, 121, 126, 132, 136, 144, 148, 162, 165, 178, 191, 193, 194, 204, 219, 225, 227, 236, 247, 253, 263, 265, 282, 289, 296, 309, 313, 316, 330, 343, 365, 367, 385, 401, 408, 445, 475, 491, 497, 499, 510, 531, 544, 575, 585, 586, 629, 634, 649], "ζ = 1/4*": [19, 26, 35, 45, 54, 56, 60, 65, 66, 76, 79, 82, 88, 91, 98, 106, 110, 118, 123, 133, 133, 137, 142, 154, 160, 161, 179, 183, 190, 194, 210, 219, 224, 229, 239, 244, 253, 263, 273, 277, 283, 293, 305, 313, 319, 332, 342, 361, 371, 394, 402, 415, 440, 467, 488, 491, 503, 510, 533, 547, 577, 586, 595, 624, 634, 649], "ζ = 1/2": [16, 40, 41, 46, 55, 58, 60, 66, 67, 74, 80, 80, 85, 90, 91, 100, 110, 125, 129, 130, 135, 137, 142, 156, 159, 164, 175, 179, 187, 195, 207, 221, 227, 230, 240, 249, 254, 262, 265, 276, 285, 289, 301, 305, 326, 329, 342, 367, 372, 399, 417, 419, 443, 443, 483, 490, 507, 508, 534, 549, 579, 587, 611, 612, 633, 649]}, "(0, 0, ζ)": {"ζ = 0": [0, 0, 0, 52, 54, 54, 60, 66, 69, 72, 79, 87, 88, 91, 105, 113, 117, 118, 120, 126, 133, 136, 144, 146, 157, 165, 177, 188, 191, 197, 217, 219, 225, 231, 236, 253, 254, 265, 266, 285, 292, 296, 309, 313, 316, 328, 343, 356, 367, 368, 406, 408, 445, 469, 491, 497, 499, 531, 540, 562, 582, 585, 587, 613, 629, 649], "ζ = 1/4*": [20, 26, 44, 49, 52, 54, 63, 67, 68, 74, 77, 85, 91, 96, 107, 111, 113, 121, 121, 129, 137, 138, 143, 146, 162, 163, 176, 180, 193, 206, 209, 218, 224, 232, 241, 245, 262, 264, 273, 279, 288, 298, 305, 314, 316, 326, 344, 358, 363, 371, 407, 410, 439, 460, 498, 503, 508, 525, 544, 560, 574, 581, 591, 605, 637, 649], "ζ = 1/2": [37, 38, 44, 46, 58, 59, 62, 65, 71, 75, 82, 87, 89, 102, 107, 112, 117, 118, 126, 127, 130, 141, 143, 153, 157, 164, 174, 176, 203, 205, 212, 221, 224, 228, 240, 244, 259, 263, 278, 278, 292, 293, 295, 315, 315, 332, 341, 360, 363, 371, 410, 410, 431, 457, 497, 512, 517, 530, 544, 547, 572, 573, 595, 598, 645, 645]}}, "density_of_states": {"bin_width_cm-1": 40, "percent_of_modes": [2, 14, 11, 10, 8, 8, 7, 8, 4, 3, 4, 2, 5, 5, 4, 2, 2]}, "mean_frequency_cm-1": 264, "mean_frequency_by_element_cm-1": {"Bi": 115, "O": 349}, "debye_temperature_of_the_mean_frequency_K": 506, "widest_gap_cm-1": 0, "zero_point_energy_meV_per_atom": 49.1, "vibrational_free_energy_meV_per_atom": {"50 K": 48, "100 K": 45, "200 K": 29, "298 K": 5, "600 K": -110, "1000 K": -319}, "vibrational_entropy_J_per_K_mol_atoms": {"50 K": 3.7, "100 K": 9.7, "200 K": 20.0, "298 K": 27.9, "600 K": 43.8, "1000 K": 56.1}, "isochoric_heat_capacity_J_per_K_mol_atoms": {"50 K": 6.0, "100 K": 11.7, "200 K": 18.1, "298 K": 21.1, "600 K": 23.8, "1000 K": 24.5}, "isochoric_specific_heat_at_298_K_J_per_g_K": 0.245, "mean_on_site_force_constant_N_per_m": {"Bi": 245, "O": 139}, "rms_displacement_along_one_axis_at_298_K_Å": {"Bi": 0.086, "O": 0.113}, "rms_displacement_along_one_axis_at_0_K_Å": {"Bi": 0.032, "O": 0.064}, "rms_displacement_by_axis_at_298_K_Å": {"Bi": {"a": 0.081, "b": 0.091, "c": 0.085}, "O": {"a": 0.114, "b": 0.12, "c": 0.104}}}, "ground_state": {"method": "r²SCAN", "program": "dft", "energy_above_hull_meV_per_atom": 0, "magnetic_order": "none"}, "notes_on_the_results": {"notes": ["The optical frequencies at Γ are without the shift of the longitudinal modes, which takes none above the highest.", "The zone's boundary is listed only where a wave doubles the cell. The softest mode there has 88% of its kinetic energy on Bi and 12% on O. O moves furthest.", "The spectrum has no gap wider than 6 cm⁻¹."]}, "run_times": {"this_property": ["r²SCAN single point, 313 runs: from 15 s (22 atoms, 96 k-points) to 4.4 min (44 atoms, 48 k-points) on 16 vCPUs, summing to 5.0 h.", "r²SCAN DFPT permittivity and Born charges with their ground state (22 atoms, 48 k-points, further k-points of its own for the field's response): 41 s on 16 vCPUs (AMD EPYC).", "phonopy, phonon spectrum and thermal properties from given force constants (22 atoms): 11 s on 4 vCPUs (AMD EPYC).", "phonopy, phonon density of states from given force constants (22 atoms): 5 s on 4 vCPUs (AMD EPYC).", "phonopy, phonon dispersion from given force constants (22 atoms): 2 s on 4 vCPUs (AMD EPYC).", "Together these used 81 vCPU-hours."]}}